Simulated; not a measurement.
{"formula": "CrNbI6", "space_group": "Cm", "property": "relaxed structure and formation energy", "method": {"name": "r²SCAN+U+rVV10 (U = 1 eV on Cr)", "program": "our DFT code", "known_error": "On oxides and halides with a U in our tests, it missed measured formation enthalpies by 0.03 eV per atom and volumes by 2% on average. Its competing phases and elements may have used any of our builds. Put on one zero, their energies agreed within 0.13 meV per atom in nine of ten, but about one magnetic run in fifty ended in another state."}, "notes": ["A learned potential took the relaxation's first steps, and DFT finished it. No distortion of lower symmetry was looked for, except any that an order of spins or orbitals brings, so the crystal may be unstable against one.", "The values with spin–orbit coupling rest on a further run, with no atom moved and the spins started along c. All the others leave it out. In our tests on six compounds, our DFT code and VASP differed by 0.01 eV per atom on average in the coupling's effect on the formation energy.", "The hull is built from a list of measured and predicted phases of these elements, in the same method. Most of those were relaxed by a learned potential and then loosely by DFT, which in a few left the potential's cell as it was.", "The energies of the metals with a U, and of O₂, F₂ and Cl₂, each have a shift that is fitted to measured formation enthalpies.", "A label such as I1 counts that element's sites, in the structure's order.", "Our list of phases has no other structure of this formula, so none was compared.", "Its gap is called direct or indirect in the zone of the magnetic cell, which is twice as large as the crystal's primitive cell and folds its bands.", "r²SCAN+U+rVV10 can choose the wrong magnetic order, or give one to a crystal that really has none."], "caution": "Some of these results are doubtful; see the notes after them.", "structure": {"cell": {"a": 7.105, "b": 12.298, "c": 6.659, "beta": 90.99}, "sites": [["Cr", "2a", 0, 0, 0], ["Nb", "2a", 0.0093, 0, 0.4729], ["I", "2a", 0.3194, 0, 0.7287], ["I", "2a", 0.6777, 0, 0.2392], ["I", "4b", 0.1641, 0.1618, 0.2264], ["I", "4b", 0.3496, 0.3445, 0.7386]], "relaxed_in": "r²SCAN+U+rVV10 (U = 1 eV on Cr)", "before_relaxation": {"source": "a calculated one, made by putting other elements into a structure from the Materials Project or the Crystallography Open Database and relaxing it with the learned potential PET-OMat", "space_group": "P-31m", "cell": {"a": 7.66, "c": 6.47}, "sites": [["Cr", "1a", 0, 0, 0], ["Nb", "1b", 0, 0, 0.5], ["I", "6k", 0.2952, 0, 0.2399]]}}, "values": {"formation_energy_eV_per_atom": -0.541, "energy_above_hull_meV_per_atom": 58, "band_gap_eV": 0.24, "gap_is_direct": false, "least_direct_gap_eV": 0.26, "density_g_per_cm3": 5.17, "volume_Å3_per_atom": 36.36, "magnetic_order": "antiferromagnetic", "kind_of_order_is_decided_in_this_method": true, "net_moment_μB_per_formula_unit": 0.0, "formation_energy_with_spin_orbit_eV_per_atom": -0.527, "band_gap_with_spin_orbit_eV": 0.23, "dimensions_of_bonding": 1, "is_polar": true, "nearest_neighbours_Å": {"Cr–I": 2.74, "Nb–I": 2.76}, "neighbours": {"Cr": "6 I at 2.74 to 2.93 Å and 1 Nb at 3.15 Å [CrI₆ octahedron, angles 85 to 93°]", "Nb": "6 I at 2.76 to 2.85 Å and 1 Cr at 3.15 Å [NbI₆ octahedron, angles 84 to 93°]", "I1": "1 Nb at 2.76 Å and 1 Cr at 2.93 Å (Nb–I–Cr 76°)", "I2": "1 Nb at 2.80 Å and 1 Cr at 2.81 Å (Nb–I–Cr 68°)", "I3": "1 Cr at 2.74 Å and 1 Nb at 2.81 Å (Cr–I–Nb 69°)", "I4": "1 Cr at 2.79 Å and 1 Nb at 2.85 Å (Cr–I–Nb 77°)"}, "lowest_mixture_of_other_formulas": [{"formula": "CrI3", "space_group": "P3_112", "share_of_atoms": 0.5, "formation_energy_eV_per_atom": -0.566, "structure_is_from": "the Materials Project"}, {"formula": "Nb3I8", "space_group": "R-3m", "share_of_atoms": 0.344, "formation_energy_eV_per_atom": -0.658, "structure_is_from": "the Materials Project"}, {"formula": "NbI4", "space_group": "Cmc2_1", "share_of_atoms": 0.156, "formation_energy_eV_per_atom": -0.575, "structure_is_from": "the Materials Project"}], "energy_above_that_mixture_meV_per_atom": 58}, "notes_on_the_results": {"notes": ["The crystal's relaxation began in space group P-31m with 8 atoms in the primitive cell, and didn't keep that symmetry.", "Through its 6 I, Cr shares faces with 2 Nb. Through its 6 I, Nb shares faces with 2 Cr.", "The strongest bonds, judged by their lengths, form chains, and the shortest contact between those is I–I at 4.16 Å.", "The formation energy is relative to Cr's fitted energy, bcc Nb and solid I₂.", "Against the structure on which the magnetic orders were first compared, the lowest one's relaxation strains the crystal by up to 1.0% and shifts atoms by up to 0.11 Å.", "Occupations of the d shells' natural orbitals, out of 1 for each spin, with U = 1 eV on Cr: Cr, majority 0.99 × 2, 0.97, 0.75, 0.46 and minority 0.21, 0.16, 0.12, 0.05 × 2.", "The electrons with a U may settle in several states, and this is the lowest that a search found in this cell.", "Spin–orbit coupling changes the gap by at most a third, and on average narrows the direct gaps by under a third of the least one, so the bands are taken not to be inverted by it.", "The crystal has moments on Nb, which has no U, and in our tests on such compounds so narrow a gap in r²SCAN+U+rVV10 was typically a seventh of HSE06's."]}, "run_times": {"relaxation_and_ground_state": ["Our DFT code, r²SCAN+U+rVV10 single point, 12 runs (spin-polarised): from 19 s (8 atoms, 4×4×4 k-mesh, light settings) to 68 s (8 atoms, 36 k-points) on 4 vCPUs (Intel Xeon), summing to 7.6 min.", "Our DFT code, r²SCAN+U+rVV10 single point, 10 runs (spin-polarised): from 12 s (8 atoms, 192 k-points) to 79 s (32 atoms, 16 k-points, light settings) on 16 vCPUs (Intel Xeon), summing to 4.9 min.", "Our DFT code, r²SCAN+U+rVV10 search for the lowest filling of the orbitals, 3 runs (spin-polarised, light settings): from 89 s (16 atoms, 6 k-points) to 8.7 min (8 atoms, 8 k-points) on 4 vCPUs (Intel Xeon), summing to 15 min.", "Our DFT code, r²SCAN+U+rVV10 single point, 4 runs (8 atoms, spin-polarised): from 53 s (80 k-points, light settings) to 2.3 min (36 k-points) on 4 vCPUs (Intel Xeon), summing to 7.4 min.", "Our DFT code, r²SCAN+U+rVV10 relaxation, 6 runs (spin-polarised): from 13 s (8 atoms, 80 k-points, 2 steps) to 84 s (8 atoms, 128 k-points, 7 steps) on 16 vCPUs (Intel Xeon), summing to 5.0 min.", "Our DFT code, r²SCAN+U+rVV10 single point with band energies, 3 runs (16 atoms, spin-polarised): from 32 s (24 k-points, bands at 9 k-points) to 2.4 min (75 k-points, bands at 109 k-points) on 16 vCPUs (Intel Xeon), summing to 4.1 min.", "Our DFT code, r²SCAN+U+rVV10+SOC single point with band energies, 2 runs (16 atoms, 24 k-points): 66 s (bands at 9 k-points) and 67 s (with a search for the band edges over many further k-points) on 16 vCPUs (Intel Xeon).", "Together these used 6.3 vCPU-hours."]}}